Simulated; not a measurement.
{"formula": "SnMo5O8", "space_group": "P2_1/c", "property": "orbital make-up of the electronic states", "method": {"name": "r²SCAN+U (U = 2.7 eV on Mo), with Löwdin's projections of the states", "program": "our DFT code", "known_error": "In our tests on eleven compounds of Cr to Ni, VASP's U, which acts on other orbitals than our DFT code's, gave the d states 1 to 9 points more of the valence edge, in one made the lowest empty state another band's, and moved the d states' centre up by up to 0.4 eV and the anion's p down by up to 0.6 in the five where those were compared, while another choice of orbitals often changes a share by 10 to 60% of itself."}, "notes": ["Our DFT code projects the states on free atoms' orbitals, made orthogonal by Löwdin's method, and our own script averages over energy, so counts and shares are approximate.", "A shell's centre is the mean energy of the middle 80% of its filled states, over all its element's atoms, and its marks are the means around their 10% and 90% points. Its count includes its share of the bonds, so a formally empty shell has one too.", "What a shell has below the lowest energy that is counted, as in the 2s bands of N, O and F, is left out, so its count can be short.", "Energies are from the valence-band top, and states are counted down to −12 eV, or −17 for Sn 5s. A shell may have gaps between its marks, so its centre is a mean and needn't be a level. Weight in a distant band can pull a mark far out, and the centre too.", "The U lowers the filled states of the shell that it acts on and raises the empty ones, so these figures depend on its size.", "The shares of the highest filled and the lowest empty state are means over any states that are degenerate with them. Those within 0.3 eV can differ, since a flatter band nearby can outweigh that state.", "The rest of the states lies in shells that aren't named, such as most elements' outer s, or in no orbital, as between the atoms. Most metals' empty p shells aren't projected on, so their neighbours' counts and shares take in part of that weight.", "These states are calculated without spin–orbit coupling, which would split Sn 5p.", "The remaining notes are on the crystal's structure and ground state.", "In r²SCAN+U, our DFT code puts Mo₂O₃, of which our lists have no measured sample, 0.2 eV per Mo below a mixture of Mo and MoO₂, with the metal at its fitted energy. VASP, whose U acts on other orbitals, puts it 0.1 eV above. So the energy of a reaction in which trivalent Mo changes its valence is unsure by a few tenths of an eV per Mo, which can bear on the energy above the hull.", "The gap in r²SCAN+U may be too narrow, but a U on Mo or W can also open a gap in a crystal that is really a metal.", "r²SCAN+U can choose the wrong magnetic order, or give one to a crystal that really has none."], "caution": "The crystal's structure or ground state is in some doubt; see the notes after the results.", "structure": {"cell": {"a": 8.017, "b": 9.545, "c": 10.185, "beta": 109.49}, "sites": [["Sn", "4e", 0.1997, 0.0449, 0.4748], ["Mo", "4e", 0.1213, 0.6266, 0.4791], ["Mo", "4e", 0.0973, 0.1226, 0.8074], ["Mo", "4e", 0.2984, 0.6403, 0.2816], ["Mo", "4e", 0.3056, 0.1212, 0.122], ["Mo", "4e", 0.511, 0.6265, 0.588], ["O", "4e", 0.096, 0.5086, 0.1419], ["O", "4e", 0.1016, 0.7355, 0.818], ["O", "4e", 0.0913, 0.2365, 0.983], ["O", "4e", 0.0937, 0.0011, 0.1444], ["O", "4e", 0.2965, 0.2447, 0.7774], ["O", "4e", 0.3128, 0.754, 0.1175], ["O", "4e", 0.4889, -0.0068, 0.7517], ["O", "4e", 0.4923, 0.2532, 0.5807]], "relaxed_in": "r²SCAN+U (U = 2.7 eV on Mo)", "starting_structure": "a calculated one from the Open Quantum Materials Database"}, "values": {"filled_shells": {"Sn 5s": {"electrons_per_atom": 1.7, "centre_eV": -4.4, "lower_mark_eV": -8.0, "upper_mark_eV": -1.2}, "Sn 5p": {"electrons_per_atom": 1.0, "centre_eV": -3.79, "lower_mark_eV": -6.5, "upper_mark_eV": -0.8}, "Mo 4d": {"electrons_per_atom": 4.2, "centre_eV": -3.35, "lower_mark_eV": -6.4, "upper_mark_eV": -0.5}, "O 2p": {"electrons_per_atom": 4.9, "centre_eV": -4.35, "lower_mark_eV": -6.4, "upper_mark_eV": -1.6}}, "shares_within_0.3_eV_of_the_valence_band_top_percent": {"Mo 4d": 53, "O 2p": 40, "Sn 5s": 2, "Sn 5p": 2, "the rest": 3}, "shares_within_0.3_eV_of_the_conduction_band_bottom_percent": {"Mo 4d": 77, "O 2p": 16, "Sn 5p": 1, "the rest": 6}, "shares_of_the_highest_filled_state_percent": {"Mo 4d": 50, "O 2p": 41, "Sn 5s": 3, "Sn 5p": 2, "the rest": 3}, "shares_of_the_lowest_empty_state_percent": {"Mo 4d": 79, "O 2p": 15, "Sn 5p": 1, "the rest": 5}}, "ground_state": {"method": "r²SCAN+U", "program": "our DFT code", "energy_above_hull_meV_per_atom": 259, "magnetic_order": "antiferromagnetic", "kind_of_order_is_decided_in_this_method": false}, "notes_on_the_results": {"notes": ["The remaining notes are on the crystal's structure and ground state.", "Started from a learned potential's guess instead, DFT relaxes the crystal into another form, with space group P2_1/c and 13.43 Å³ per atom, which is 26 meV per atom lower, and which the energy above the hull doesn't count.", "The magnetic order is undecided, since a last start reached a state below the one that is given, and no other orders were tried there.", "Relaxed from the opposed order's symmetrised structure and larger moments, the crystal reaches a state with opposed spins that lies 26 meV per Mo below the state that is given, with a gap of about 0.9 eV. That shifts atoms by up to 0.27 Å, and the gain includes any tilts or other moves that come with it. So it would distort, and the values are the undistorted crystal's.", "The electrons with a U may settle in several states, and this is the lowest that a search found in this cell.", "A U works against bonds between atoms of Mo or W, and favours moments in their place. In this crystal, atoms of Mo or W have moments, and their polyhedra share edges or faces. Not all such neighbours really bond. But if these do, their moments, their couplings and the gap may be false, and a form with shorter bonds may be more stable. An oxide may also seem much more stable than it is: of 36 with such moments, the U lowered the energy above the hull in 28, and by over 100 meV per atom in 11."]}, "run_times": {"this_property": ["Our DFT code, r²SCAN+U single point with density of states (56 atoms, 36 k-points, 288-point k-mesh for the density of states, spin-polarised): 29 min on 16 vCPUs (Intel Xeon)."]}}